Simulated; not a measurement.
{"formula": "LaY2Pd9", "space_group": "P4/mmm", "property": "relaxed structure and formation energy", "method": {"name": "r²SCAN", "program": "dft", "known_error": "On alloys and other crystals with few anions or none in our tests, it missed measured formation enthalpies by 0.05 eV per atom and volumes by 1.5% on average. Its competing phases and elements may have used any of our builds. Put on one zero, their energies agreed within 0.13 meV per atom in nine of ten, but about one magnetic run in fifty ended in another state."}, "notes": ["A learned potential took the relaxation's first steps, and DFT finished it. No distortion of lower symmetry was looked for, except any that an order of spins or orbitals brings, so the crystal may be unstable against one.", "The hull is built from a list of measured and predicted phases of these elements, in the same method. Most of those were relaxed by a learned potential and then loosely by DFT, which in a few left the potential's cell as it was.", "In our tests the cohesive energies of 22 transition metals missed by 0.4 eV per atom on average, and a compound carries its elements' errors in proportion.", "The states at the Fermi level are averaged over about 0.1 eV.", "A label such as Pd1 counts that element's sites, in the structure's order.", "The formation energy is relative to double hcp La, hcp Y (ferromagnetic in r²SCAN, unlike the real metal; the moments lower that metal by about 40 meV per Y atom) and fcc Pd (ferromagnetic in r²SCAN, unlike the real metal; the moments lower that metal by about 10 meV per Pd atom).", "Our list of phases has no other structure of this formula, so none was compared."], "values": {"formation_energy_eV_per_atom": -0.86, "energy_above_hull_meV_per_atom": 2, "cohesive_energy_eV_per_atom": 4.95, "band_gap_eV": 0.0, "states_at_fermi_level_per_eV_per_atom": 0.26, "unenhanced_sommerfeld_coefficient_mJ_per_K2_per_mol_of_atoms": 0.61, "density_g_per_cm3": 10.01, "volume_Å3_per_atom": 17.62, "magnetic_order": "none", "dimensions_of_bonding": 3, "is_polar": false, "nearest_neighbours_Å": {"Y–Pd": 2.88, "Pd–Pd": 2.89, "La–Pd": 2.92}, "neighbours": {"La": "12 Pd (4 at 2.92 and 8 at 2.97 Å) [cuboctahedron]", "Y": "12 Pd (4 at 2.88, 4 at 2.90 and 4 at 2.92 Å) [cuboctahedron]", "Pd1": "4 La at 2.92 Å and 8 Pd at 2.97 Å [cuboctahedron]", "Pd2": "4 Y at 2.88 Å and 8 Pd (4 at 2.90 and 4 at 2.92 Å) [cuboctahedron]", "Pd3": "8 Pd (4 at 2.89 and 4 at 2.90 Å) and 4 Y at 2.92 Å [cuboctahedron]", "Pd4": "8 Pd (2 at 2.89, 4 at 2.92 and 2 at 2.97 Å), 2 Y at 2.90 Å and 2 La at 2.97 Å [cuboctahedron]"}, "lowest_mixture_of_other_formulas": [{"formula": "YPd3", "space_group": "Pm-3m", "share_of_atoms": 0.667, "formation_energy_eV_per_atom": -0.883, "structure_is_from": "the Materials Project"}, {"formula": "LaPd3", "space_group": "Pm-3m", "share_of_atoms": 0.333, "formation_energy_eV_per_atom": -0.82, "structure_is_from": "the Materials Project"}], "energy_above_that_mixture_meV_per_atom": 2}, "structure": {"cell": {"a": 4.134, "c": 12.371}, "sites": [["La", "1a", 0, 0, 0], ["Y", "2g", 0, 0, 0.3376], ["Pd", "1c", 0.5, 0.5, 0], ["Pd", "2e", 0, 0.5, 0.5], ["Pd", "2h", 0.5, 0.5, 0.3354], ["Pd", "4i", 0, 0.5, 0.1727]], "relaxed_in": "r²SCAN", "before_relaxation": {"source": "a calculated one from the Alexandria database", "space_group": "P4/mmm", "cell": {"a": 4.176, "c": 12.452}, "sites": [["La", "1a", 0, 0, 0], ["Y", "2g", 0, 0, 0.3371], ["Pd", "1c", 0.5, 0.5, 0], ["Pd", "2e", 0, 0.5, 0.5], ["Pd", "2h", 0.5, 0.5, 0.3352], ["Pd", "4i", 0, 0.5, 0.172]]}}, "notes_on_the_results": {"notes": ["The relaxed crystal is itself among the listed phases, one from Alexandria.", "No lower state came from starting with parallel spins."]}, "run_times": {"relaxation_and_ground_state": ["The learned potential PET-MAD, first guess at the structure, which DFT may not use (12 atoms): 12 s on 4 vCPUs (AMD EPYC).", "r²SCAN single point, 5 runs (12 atoms): from 14 s (144 k-points, light settings) to 28 s (432 k-points) on 4 vCPUs (AMD EPYC), summing to 98 s.", "r²SCAN relaxation (12 atoms, 243 k-points, 4 steps): 8 s on 16 vCPUs (AMD EPYC).", "r²SCAN single point with band energies (12 atoms, 196 k-points, bands at 121 k-points): 12 s on 16 vCPUs (AMD EPYC).", "Together these used 13 vCPU-minutes."]}}